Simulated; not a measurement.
{"formula": "Y4PtS3", "space_group": "Cmmm", "property": "band gap", "method": {"name": "HSE06, without phonons or spin–orbit coupling, but for the values that name the coupling", "program": "dft", "known_error": "In our tests HSE06 closed several narrow gaps, of up to 0.3 eV, and an optical one of 0.75 eV. A zero can also be false where the real crystal has a lower symmetry."}, "notes": ["The calculation keeps the crystal's symmetry, so it could miss a gap that needs orbitals or charges to order, or atoms to pair."], "structure": {"cell": {"a": 8.028, "b": 11.302, "c": 3.912}, "sites": [["Y", "4g", 0.2548, 0, 0], ["Y", "4j", 0, 0.25, 0.5], ["Pt", "2c", 0.5, 0, 0.5], ["S", "2d", 0, 0, 0.5], ["S", "4e", 0.25, 0.25, 0]], "relaxed_in": "r²SCAN", "starting_structure": "a calculated one from the Alexandria database"}, "values": {"band_gap_eV": 0.0, "band_gap_with_spin_orbit_eV": 0.0}, "ground_state": {"method": "r²SCAN", "program": "dft", "energy_above_hull_meV_per_atom": 37, "band_gap_eV": 0.0, "band_gap_with_spin_orbit_eV": 0.0, "magnetic_order": "none"}, "notes_on_the_results": {"notes": ["When HSE06 is made self-consistent with spin–orbit coupling, there is still no gap."]}, "run_times": {"this_property": ["HSE06 single point with band energies (8 atoms, 105 k-points, bands at 9 k-points): 24 s on 16 vCPUs (AMD EPYC).", "HSE06 single point (8 atoms, 105 k-points): 20 s on 16 vCPUs (AMD EPYC).", "r²SCAN+SOC single point with band energies (8 atoms, 144 k-points, with a search for the band edges over many further k-points): 16 s on 16 vCPUs (AMD EPYC).", "HSE06+SOC single point with band energies (8 atoms, 105 k-points, bands at 2 k-points): 2.5 min on 16 vCPUs (AMD EPYC).", "Together these used 55 vCPU-minutes."]}}